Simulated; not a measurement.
{"formula": "C10H10ClFN2OS", "space_group": "P-1", "property": "refractive index and optical absorption", "method": {"name": "r²SCAN+rVV10 by independent particles, moved to HSE06's gap, without excitons, local fields, phonons or spin–orbit coupling", "program": "dft", "known_error": "In our tests on three crystals of molecules or rare-gas atoms the refractive index was 6 to 9% too high, partly because their relaxed cells are denser than the measured ones."}, "notes": ["Local fields, which are strong in a molecule or a molecular ion, would lower the index most along its bonds, and can halve the birefringence, though they hardly changed a carbonate's.", "The onsets rest on HSE06's gap, which is too narrow in such crystals, and leave out excitons, which lower a real edge and so take back much of that error, or reverse it. In our two tests, that gap lay 0.3 and 0.4 eV above the measured edge of absorption.", "Coordinates of k are in the reciprocal axes of the conventional cell.", "The remaining notes are on the crystal's structure and ground state.", "In a crystal of molecules, the gap in r²SCAN+rVV10 was typically 35 to 45% narrower than by G₀W₀ in our tests."], "values": {"refractive_index_at_long_wavelengths": 1.82, "electronic_permittivity": 3.29, "refractive_index_at_589_nm": 1.88, "refractive_index_at_589_nm_by_polarisation": {"at 43° from b": 1.59, "at 35° from c": 1.95, "at 38° from a": 2.06}, "birefringence_at_long_wavelengths": 0.394, "birefringence_at_589_nm": 0.471, "abbe_number": 16, "onset_of_direct_absorption_at_1_per_μm_eV": 3.71, "onset_above_band_gap_eV": 0.03, "onset_of_direct_absorption_at_10_per_μm_eV": 3.88, "direct_absorption_at_589_nm_per_μm": 0, "efficiency_of_an_ideal_solar_cell_0.5_μm_thick_by_direct_absorption_percent": 0.5}, "structure": {"cell": {"a": 5.237, "b": 8.733, "c": 11.843, "alpha": 99.83, "beta": 93.37, "gamma": 92.35}, "sites": [["C", "2i", 0.0011, 0.2674, 0.3692], ["C", "2i", 0.0599, 0.8342, 0.7327], ["C", "2i", 0.0973, 0.1692, 0.1777], ["C", "2i", 0.212, 0.3708, 0.3839], ["C", "2i", 0.2378, 0.8053, 0.2402], ["C", "2i", 0.3123, 0.2726, 0.1894], ["C", "2i", 0.3546, 0.645, 0.9342], ["C", "2i", 0.3664, 0.8054, 0.1297], ["C", "2i", 0.3663, 0.9131, 0.3423], ["C", "2i", 0.3696, 0.3735, 0.2938], ["H", "2i", 0.0517, 0.0908, 0.0968], ["H", "2i", 0.0405, 0.84, 0.2272], ["H", "2i", 0.1166, 0.6221, 0.0607], ["H", "2i", 0.2258, 0.9144, 0.7429], ["H", "2i", 0.221, 0.6862, 0.2574], ["H", "2i", 0.254, 0.448, 0.4652], ["H", "2i", 0.2469, 0.924, 0.4148], ["H", "2i", 0.4148, 0.0281, 0.3238], ["H", "2i", 0.4035, 0.1718, 0.0273], ["H", "2i", 0.4645, 0.5466, 0.6956], ["O", "2i", 0.4574, 0.1018, 0.881], ["N", "2i", 0.2623, 0.6937, 0.0414], ["N", "2i", 0.4569, 0.2625, 0.0927], ["S", "2i", 0.2241, 0.4807, 0.8546], ["Cl", "2i", 0.338, 0.1622, 0.6097], ["F", "2i", 0.1509, 0.7349, 0.5427]], "relaxed_in": "r²SCAN+rVV10", "starting_structure": "a measured one from the Crystallography Open Database"}, "ground_state": {"method": "r²SCAN+rVV10", "program": "dft", "energy_above_hull_meV_per_atom": 263, "magnetic_order": "none"}, "notes_on_the_results": {"notes": ["Every transition is moved up by 0.78 eV, which makes the least direct gap 3.70 eV, as in HSE06. That is also its band gap, to within 0.02 eV.", "The transition across r²SCAN+rVV10's least direct gap, at a point near k = (0.33, 0.33, 0.33), is weak: its Kane energy 2|p|²/m is 0.02 eV, as a mean over polarisations. The first transition at that point whose mean Kane energy is 1 eV or more lies 1.25 eV higher.", "Some polarisation reaches 1 per μm at 3.70 eV, and at 4.71 eV all of them do, a spread of 1.01 eV. The first polarisation lies at 40° from c and the last at 37° from b, 49° apart. In between, the strongest absorption falls back to 2.0 per μm, at 4.50 eV.", "Up to 11 eV, the mean ε₂, smoothed by 0.1 eV, has 5 peaks, of which the lowest in energy and the most prominent are 3.0 at 4.0 eV, 3.6 at 4.9 eV, 2.1 at 5.9 eV and 1.6 at 7.2 eV.", "The remaining notes are on the crystal's structure and ground state.", "Its volume ends 7% smaller than in the measured structure from which it began. The calculation leaves out thermal and zero-point expansion."]}, "run_times": {"this_property": ["HSE06 single point with band energies (52 atoms, 20 k-points, bands at 9 k-points): 43 s on 32 vCPUs (Intel Xeon).", "r²SCAN+rVV10 single point with independent-particle optics (52 atoms, 36 k-points, 18-point k-mesh for the optics, 214 bands, k·p interpolation between the k-points): 25 s on 16 vCPUs (AMD EPYC).", "r²SCAN+rVV10 single point with independent-particle optics (52 atoms, 36 k-points, 1 k-point for the optics, 74 empty bands): 38 s on 16 vCPUs (Intel Xeon).", "Together these used 40 vCPU-minutes."]}}